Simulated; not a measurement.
{"formula": "CoRh2Se2", "space_group": "Ibam", "property": "electric field gradients and quadrupole couplings", "method": {"name": "r²SCAN", "program": "dft", "known_error": "In our tests on 74 crystals, none a known magnet or with a U, 83 quadrupole couplings lay typically 10% from the measured ones, but small ones can be far off, and in four salts with nearly degenerate d orbitals Fe's Mössbauer splittings were mostly 1.6 to 3 times too large."}, "notes": ["The gradients are for atoms at rest. Vzz is the tensor's principal value of largest size. A coupling is the size of eQVzz/h, for the isotope's tabulated quadrupole moment Q (Stone, IAEA, INDC(NDS)-0833, 2021).", "The gradients are those of the magnetic state, whose order, uneven filling of the orbitals or slight distortion can give a site a gradient or an asymmetry that the structure's symmetry forbids. Where it makes a site's atoms differ, the largest is given. An NQR line leaves out the hyperfine field of that order, which would split it.", "The remaining notes are on the crystal's structure and ground state.", "r²SCAN can give a metal moments that are too large, or that the real one lacks, and can choose the wrong order.", "r²SCAN puts the magnetic metals Cr, Fe and Co too low in energy beside many of their compounds, so this crystal's energy above the hull may be too high."], "caution": "Some of these results are doubtful; see the notes after them.", "values": {"sites": {"Co": {"Vzz_1e21_V_per_m2": 4.74, "asymmetry": 0.75, "Vzz_axis": "along a", "isotope": "59Co", "quadrupole_coupling_size_MHz": 48.1, "highest_NQR_line_MHz": 9.69}, "Rh": {"Vzz_1e21_V_per_m2": 5.68, "asymmetry": 0.6}, "Se": {"Vzz_1e21_V_per_m2": -3.48, "asymmetry": 0.88}}}, "structure": {"cell": {"a": 5.878, "b": 10.387, "c": 4.912}, "sites": [["Co", "4a", 0, 0, 0.25], ["Rh", "8j", 0.1251, 0.3874, 0], ["Se", "8j", 0.2228, 0.1479, 0]], "relaxed_in": "r²SCAN", "starting_structure": "a calculated one from the Alexandria database"}, "ground_state": {"method": "r²SCAN", "program": "dft", "energy_above_hull_meV_per_atom": 153, "magnetic_order": "antiferromagnetic"}, "notes_on_the_results": {"notes": ["By Löwdin's projections, Co's d orbitals hold 7.92 electrons, and dxy + dx²−y² − (dxz + dyz)/2 − dz² is +0.14, with z along the axis of Vzz. These counts move charge from anions to cations, so they compare only between sites with like neighbours, and to about 0.03 electron. A positive imbalance makes Vzz more positive, but uneven p orbitals, which aren't counted, often outweigh it.", "At Rh and Se, a coarser mesh of k-points may change the gradient by up to a quarter, or by 0.04 × 10²¹ V/m² where it is small.", "Where the asymmetry is near 1, Vzz's sign and axis say little."]}, "run_times": {"this_property": ["r²SCAN single point with electric field gradients, 2 runs (20 atoms, spin-polarised): 3.1 min (320 k-points) and 5.0 min (630 k-points) on 16 vCPUs (Intel Xeon).", "r²SCAN single point (20 atoms, 300 k-points, spin-polarised): 1.7 min on 16 vCPUs (AMD EPYC).", "Together these used 2.6 vCPU-hours."]}}